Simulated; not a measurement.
{"fragment": "CC(O)O", "formula": "C2O2", "face": "Ir(100)", "about": "Part of a network of reactions for the thermal atomic layer deposition of Ir on itself. The slab was cut from the crystal at rev-vdW-DF2's lattice (a = 3.859 Å), and is 7.7 Å thick, with its lowest 60% of atoms held. In rev-vdW-DF2 its surface energy is 22% above that of the lowest face that was tried, (111). In rev-vdW-DF2's tests of this slab with Cl, CO and an adatom, a finer k-mesh than the energies' moved an energy of adsorption by up to 0.009 eV (0.5%), a wider cell (where the site was the same) by 0.02 eV (0.9%), and more held layers by 0.06 eV (3.3%), where the percentages are of those energies' mean size. This face is as it was cut. A real clean Ir(100) takes on a denser, nearly hexagonal top layer, which many adsorbates undo, and which wasn't calculated.", "method": "Plane-wave PAW DFT. rev-vdW-DF2 made the structures and vibrations, from starts that learned potentials proposed, and r²SCAN+rVV10, optB88-vdW and RPBE are single points on those structures. optB88-vdW is close kin to rev-vdW-DF2, so their agreement shows little, and RPBE has no dispersion, so it binds large fragments too weakly. A star marks what is adsorbed. Each fragment is alone in its cell on a clean face, where a film that grows is crowded and rough. Energies are electronic, with no zero-point energy unless they say so. The slab is Ir80, with its lowest 48 atoms held, in a cell of 1.19 nm² by 25 Å, with a dipole correction. Its k-mesh is 2×2 shifted for structures and 3×3 shifted for energies, which are extrapolated from a Gaussian smearing of 0.2 eV. Each energy had a search for lower electronic states. rev-vdW-DF2's also tested for a magnet, and the other methods have spin only where it found one. Free molecules and solids were relaxed in rev-vdW-DF2 too, in cells and meshes of their own, and each method has one cutoff for them and the slab. Atoms count as bonded within 1.22 times the sum of their covalent radii plus 0.1 Å, and hollows of different stacking aren't told apart. Wavenumbers are with the slab held still, so by the reduced mass the stretch of a bond to one of its atoms is too low, by up to about half where that atom is much the lighter.", "search": "The learned potential PET-MAD relaxed 112 starts, which were made by docking it at random sites. It then tried 64 changes to the lowest. Another learned potential relaxed 144 more starts. DFT relaxed 4 of the proposed structures.", "known_errors": ["Against 9 binding energies of H, O and small molecules on Ru, Rh and Ir, derived from measurements, the mean absolute error was 0.33 eV (29% of the mean size) in rev-vdW-DF2, 0.49 (43%) in r²SCAN+rVV10, 0.33 (29%) in optB88-vdW and 0.29 (25%) in RPBE. In rev-vdW-DF2, all of them were too strong. RPBE's error is mostly that of NH₃ and two alkanes, which it binds too weakly or not at all. In rev-vdW-DF2, 7 differences between them of over 0.2 eV (0.61 on average) were 25% off, and 100% had the right sign. So rev-vdW-DF2 missed our pass mark (0.2 eV and 25%, with differences under 50% off and 85% right in sign). Trends between faces are barely tested. No measured case had a halogen, a precursor or a large ligand, or was on Mo or a compound.", "No measured case had B, Si, P, a bare cluster or a C–C scission, and the error in an energy of formation grows with each atom.", "A random 75 early fragments were searched again, about three times as hard and from another seed. In rev-vdW-DF2 that found a state over 0.1 eV lower (3% of a mean formation energy) in 6 of them, by at most 0.8 eV. The larger ones among them had had about 50 to 65 starts on PET-MAD, where later ones have 112."], "first_starts_that_became_something_else_on_PET-MAD": {"CO2* + C*": 1, "cyclo[C(O)CO]*": 1}, "formation_energy_eV": {"reaction": "2 CH4(g) + 2 H2O(g) → CC(O)O* + 6 H2(g)", "rev-vdW-DF2": 3.07, "r²SCAN+rVV10": 3.39, "optB88-vdW": 3.05, "RPBE": 4.02, "range": "0.97 eV, 29% of their mean size (0.34 eV without RPBE)", "signs": "agree"}, "in_rev-vdW-DF2": {"bonded": "C to 4 Ir; O to 1 Ir", "bonds_to_the_slab_Å": {"C1–Ir(s)": [2.08, 2.15, 2.15, 2.25], "O3–Ir(s)": [2.05]}, "own_bonds_Å": {"C1–C2": 1.52, "C2–O3": 1.35, "C2–O4": 1.2}, "bader_charge_e": -0.87, "bader_charges_e": {"C1": -0.47, "C2": 1.6, "O3": -0.93, "O4": -1.07}, "work_function_eV": {"clean": 5.81, "with_it": 6.49}, "d_band_centre_of_the_bonded_atoms_when_clean_eV": -2.02, "largest_move_of_a_slab_atom_Å": 0.15, "wavenumbers_cm-1": "69 147 148 269 329 347 532 676 688 899 1015 1722", "poses_and_their_eV_above_it_on_the_structures_mesh": [["C to 4 Ir; O to 1 Ir", 0.0], ["C to 2 Ir; O to 2 Ir", 0.06], ["C to 2 Ir (×2); O to 1 Ir (×2)", 0.23]], "structure_Å": "C1 0.00 0.00 1.03; C2 0.45 0.45 2.41; O3 1.39 1.39 2.19; O4 0.07 0.07 3.49; Ir(s) -1.30 -1.30 0.05; Ir(s) -1.30 1.41 0.04; Ir(s) 1.40 -1.30 0.04; Ir(s) 1.46 1.46 0.14"}, "run_times": ["a search for a fragment's poses with the learned potential PET-MAD (84 atoms): 423 s on 16 vCPUs (AMD EPYC).", "relaxations with a learned potential, and not DFT (84 atoms): 13 s on one shared H100.", "rev-vdW-DF2 relaxation of a slab, 5 runs (80 to 84 atoms): 58 to 199 s each on 16 vCPUs (AMD EPYC, Intel Xeon).", "rev-vdW-DF2 single point on a slab, with a search for lower electronic states, 4 runs (80 to 84 atoms): 29 to 1,564 s each on 16 vCPUs (AMD EPYC, Intel Xeon).", "r²SCAN+rVV10 single point on a slab, with a search for lower electronic states, 2 runs (80 to 84 atoms): 193 to 716 s each on 16 vCPUs (AMD EPYC, Intel Xeon).", "optB88-vdW single point on a slab, with a search for lower electronic states, 2 runs (80 to 84 atoms): 49 to 167 s each on 16 vCPUs (AMD EPYC, Intel Xeon).", "RPBE single point on a slab, with a search for lower electronic states, 2 runs (80 to 84 atoms): 46 to 56 s each on 16 vCPUs (AMD EPYC).", "rev-vdW-DF2 force constants of an adsorbate by finite differences in the DFT code (84 atoms): 711 s on 16 vCPUs (AMD EPYC)."]}